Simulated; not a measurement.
{"formula": "NiScON", "space_group": "P4/mmm", "property": "effective masses", "method": {"name": "r²SCAN without spin–orbit coupling or phonons, as the bare bands' conductivity masses, averaged over each edge's carriers at 300 K", "program": "The DFT code and BoltzTraP2 26.3.1", "known_error": "We have no test on magnets, whose masses depend strongly on the functional."}, "notes": ["A carrier's mass is the harmonic mean over directions.", "The distance to the next band is the least at one k-point, among the states within 0.1 eV of the edge.", "The moments are held in their order, which a real crystal may have lost at 300 K. Another order, even of nearly the same energy, can halve or double a heavy mass.", "The remaining notes are on the crystal's structure and ground state.", "r²SCAN can choose the wrong magnetic order, or give one to a crystal that really has none."], "caution": "Some of these results are doubtful; see the notes after them.", "structure": {"cell": {"a": 3.103, "c": 4.241}, "sites": [["Ni", "1a", 0, 0, 0], ["Sc", "1d", 0.5, 0.5, 0.5], ["O", "1c", 0.5, 0.5, 0], ["N", "1b", 0, 0, 0.5]], "relaxed_in": "r²SCAN", "starting_structure": "a calculated one from the Open Quantum Materials Database"}, "values": {"electron_mass_mₑ": 1.1, "electron_masses_by_direction_mₑ": {"in the ab plane": 1.2, "along c": 0.95}, "electron_density_of_states_mass_mₑ": 1.1, "effective_density_of_conduction_states_at_300_K_per_cm3": 3e+19, "distance_to_the_next_conduction_band_of_its_spin_eV": 0.36, "hole_mass_mₑ": 0.44, "hole_masses_by_direction_mₑ": {"in the ab plane": 0.32, "along c": 1.9}, "hole_density_of_states_mass_mₑ": 0.85, "effective_density_of_valence_states_at_300_K_per_cm3": 2e+19, "distance_to_the_next_valence_band_of_its_spin_eV": 0.0}, "ground_state": {"method": "r²SCAN", "program": "dft", "energy_above_hull_meV_per_atom": 252, "magnetic_order": "antiferromagnetic"}, "notes_on_the_results": {"notes": ["Two bands of one spin meet at the valence top.", "The gap of these bands, 0.67 eV, is well under HSE06's, 2.08, but HSE06 can overstate the gaps of such compounds, so either may be the nearer.", "The magnetic cell is twice as large as the crystal's primitive cell. That folds the bands, so the next band can be the same one, brought from another wavevector.", "The remaining notes are on the crystal's structure and ground state.", "Without a U, the gap in r²SCAN of a compound with moments on an open d shell can be several times too narrow."]}, "run_times": {"this_property": ["r²SCAN single point with band energies, 5 runs (8 atoms, 432 k-points, spin-polarised): from 7 s (bands at 191 k-points) to 14 s (bands at 278 k-points) on 16 vCPUs (AMD EPYC), summing to 49 s.", "BoltzTraP2, band interpolation and Boltzmann transport (8 atoms, 8 bands, 557 irreducible k-points): 14 s on 4 vCPUs (Intel Xeon).", "Together these used 14 vCPU-minutes."]}}